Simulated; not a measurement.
{"formula": "ZnC", "space_group": "P6_3/mmc", "property": "Bader charges", "method": {"name": "r²SCAN+rVV10, with Bader's analysis of the density", "program": "our DFT code", "known_error": "In our tests on over 100 crystals, our DFT code's and VASP's mean charges of an element differed by 0.01 e in the median, and by about 0.3 e at most, in perchlorates, where our DFT code's match a calculation with all the electrons."}, "notes": ["A Bader charge is not an oxidation state: in a salt it's usually smaller, and in an alloy it also counts how the atoms share the space.", "Our own script averages the atoms' charges, and gives any maximum of the density on a bond between two like atoms of a non-metal or metalloid to those atoms.", "Electrons between the atoms, as in an electride, count as an atom's unless the density has a maximum there."], "values": {"mean_charges_e": {"Zn": 0.01, "C": -0.01}, "mean_basin_volumes_Å3": {"Zn": 17.0, "C": 9.3}}, "structure": {"cell": {"a": 2.474, "c": 19.844}, "sites": [["Zn", "4f", "1/3", "2/3", 0.567], ["C", "2b", 0, 0, 0.25], ["C", "2c", "1/3", "2/3", 0.25]], "relaxed_in": "r²SCAN+rVV10", "starting_structure": "a calculated one from the Alexandria database"}, "ground_state": {"method": "r²SCAN+rVV10", "program": "our DFT code", "energy_above_hull_meV_per_atom": 90, "magnetic_order": "none"}, "run_times": {"this_property": ["Our DFT code, r²SCAN+rVV10 single point with Bader charges (8 atoms, 1,200 k-points): 26 s on 4 vCPUs (Intel Xeon)."]}}